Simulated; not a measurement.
{"formula": "EuNpO4", "space_group": "R-3m", "property": "relaxed structure and formation energy", "method": {"name": "r²SCAN+U (U = 1 eV on Np)", "program": "dft", "known_error": "On 18 oxides and halides of Np and Pu in our tests, each left out of the fit of its elements' energies, it missed measured formation enthalpies by 0.04 eV per atom on average, but, partly against estimated enthalpies, it put some halides 0.05 to 0.27 too low."}, "notes": ["A learned potential took the relaxation's first steps, and DFT finished it. No distortion of lower symmetry was looked for, except any that an order of spins or orbitals brings, so the crystal may be unstable against one.", "The values with spin–orbit coupling rest on a further run, with no atom moved and the spins started along c. All the others leave it out.", "The hull is built from a list of measured and predicted phases of these elements, in the same method. Most of those were relaxed by a learned potential and then loosely by DFT, which in a few left the potential's cell as it was.", "The energies of the metals with a U, and of O₂, F₂ and Cl₂, each have a shift that is fitted to measured formation enthalpies.", "A label such as O1 counts that element's sites, in the structure's order.", "The formation energy is relative to distorted bcc Eu (antiferromagnetic in r²SCAN), Np's fitted energy and O₂'s fitted energy.", "r²SCAN can make the volume of a compound of divalent Eu 5% too small. It also binds trivalent Eu too weakly, by about 0.6 eV for each Eu atom beyond its usual error, in our test against measurement.", "The moments on neptunium are the spins alone, without the orbital moment, which opposes the spin and is usually as large or larger. The real moments on neptunium, and their order, may be quite different, or they may vanish.", "Neptunium has no stable isotope, so this crystal is radioactive.", "The formation energy isn't corrected for spin–orbit coupling.", "r²SCAN+U can choose the wrong magnetic order, or give one to a crystal that really has none."], "caution": "Some of these results are doubtful; see the notes after them.", "values": {"formation_energy_eV_per_atom": -3.361, "energy_above_hull_meV_per_atom": 0, "band_gap_eV": 0.0, "states_at_fermi_level_per_eV_per_atom": 0.21, "unenhanced_sommerfeld_coefficient_mJ_per_K2_per_mol_of_atoms": 0.5, "density_g_per_cm3": 9.56, "volume_Å3_per_atom": 13.11, "magnetic_order": "ferromagnetic", "kind_of_order_is_decided_in_this_method": true, "net_moment_μB_per_formula_unit": 8.0, "band_gap_with_spin_orbit_eV": 0.0, "states_at_fermi_level_with_spin_orbit_per_eV_per_atom": 0.26, "dimensions_of_bonding": 3, "is_polar": false, "nearest_neighbours_Å": {"Np–O": 2.1, "Eu–O": 2.38}, "neighbours": {"Eu": "8 O (2 at 2.38 and 6 at 2.42 Å) [EuO₈ cube]", "Np": "8 O (2 at 2.10 and 6 at 2.33 Å) [NpO₈ cube]", "O1": "3 Np at 2.33 Å and 1 Eu at 2.38 Å", "O2": "1 Np at 2.10 Å and 3 Eu at 2.42 Å"}, "shortest_distances_of_other_pairs_Å": {"Eu–Np": 3.74, "Eu–Eu": 3.9, "Np–Np": 3.9}, "lowest_mixture_of_other_formulas": [{"formula": "Eu6NpO12", "space_group": "R-3", "share_of_atoms": 0.487, "formation_energy_eV_per_atom": -3.278, "structure_is_by_analogy": true}, {"formula": "Np2O5", "space_group": "C2/c", "share_of_atoms": 0.359, "formation_energy_eV_per_atom": -3.232, "structure_is_from": "the Materials Project"}, {"formula": "EuNp3O8", "space_group": "Cmmm", "share_of_atoms": 0.154, "formation_energy_eV_per_atom": -3.505, "structure_is_by_analogy": true}], "energy_above_that_mixture_meV_per_atom": -65}, "structure": {"cell": {"a": 3.9, "c": 17.916}, "sites": [["Eu", "3a", 0, 0, 0], ["Np", "3b", 0, 0, 0.5], ["O", "6c", 0, 0, 0.1328], ["O", "6c", 0, 0, 0.3831]], "relaxed_in": "r²SCAN+U (U = 1 eV on Np)", "before_relaxation": {"source": "a calculated one, made by putting other elements into a structure from the Materials Project or the Crystallography Open Database and relaxing it with the learned potential PET-OMat", "space_group": "R-3m", "cell": {"a": 3.914, "c": 18.124}, "sites": [["Eu", "3a", 0, 0, 0], ["Np", "3b", 0, 0, 0.5], ["O", "6c", 0, 0, 0.1359], ["O", "6c", 0, 0, 0.3866]]}}, "notes_on_the_results": {"notes": ["The states at the Fermi level are averaged over about 0.1 eV. Its bands overlap so little that this average may be what gives it most of them, so they and the Sommerfeld coefficient are only rough.", "Through its 8 O, Eu shares edges with 6 Eu and 6 Np. Through its 8 O, Np shares edges with 6 Eu and 6 Np.", "Another structure of this formula, one built by analogy with a form of TlNpO₄, in space group C2/c, lies 2 meV per atom below the crystal, which counts as a tie, and its volume is about 2% larger.", "The relaxed crystal is itself among the listed phases, one built by analogy with a form of SrPuO₄.", "Its Eu has a moment of about 6 μB, which marks it as trivalent, or nearly so. The real trivalent ion has no moment in its ground state, since its orbital moment, which is left out here, cancels its spin. r²SCAN+U also puts its one empty majority-spin 4f level at or just above the Fermi level, which closes any real gap or makes it far too narrow.", "The gap depends on the magnetic order: on the k-points of the final runs in r²SCAN+U, an order with opposed spins at +4.3 meV per Eu or Np atom has a gap of about 0.3 eV, where the given order has none.", "An order of the f orbitals strains the crystal by up to 1.4% and shifts atoms by up to 0.02 Å, which is averaged out in the structure that is given. Before that averaging, Np has 8 O (2 at 2.10, 4 at 2.31 and 2 at 2.37 Å); Eu has 8 O (2 at 2.38, 4 at 2.41 and 2 at 2.44 Å).", "Occupations of the f shells' natural orbitals, out of 1 for each spin, with U = 1 eV on Np: Np, majority 0.99, 0.97, 0.35, 0.22, 0.15, 0.14, 0.08 and minority 0.22, 0.14, 0.11 × 2, 0.07, 0.05, 0.04. These 5f orbitals are found without spin–orbit coupling, which would mix them, so the real states are combinations of them.", "The electrons with a U may settle in several states, and this is the lowest that a search found in this cell. The orbitals with a U have less symmetry than the starting structure, and the atoms were free to follow. An order of f orbitals can distort a crystal far more here than it really does.", "It has no gap, as the valence and conduction bands overlap, by at least 0.03 eV. r²SCAN puts europium's filled 4f states too high, which often closes a gap, and then makes its magnetic order unreliable. In that functional the crystal's electrons nearly fill whole bands, so the real one may well be a semiconductor.", "With spin–orbit coupling it has no gap, as the valence and conduction bands, of both spins together, overlap by at least 0.02 eV. Without it there is none, as they overlap by at least 0.03 eV. The two overlaps come from different k-points, so a change in them needn't all be the coupling's."]}, "run_times": {"relaxation_and_ground_state": ["r²SCAN+U single point, 13 runs (6 atoms, spin-polarised): from 8 s (75 k-points, light settings) to 94 s (400 k-points, light settings) on 4 vCPUs, summing to 10 min.", "r²SCAN+U single point, 11 runs (spin-polarised): from 27 s (12 atoms, 200 k-points, light settings) to 4.2 min (24 atoms, 320 k-points) on 16 vCPUs, summing to 14 min.", "r²SCAN+U search for the lowest filling of the orbitals, 3 runs (6 atoms, spin-polarised, light settings): from 21 s to 2.1 min (both of those: 30 k-points) on 4 vCPUs (Intel Xeon), summing to 3.5 min.", "r²SCAN+U relaxation, 7 runs (spin-polarised): from 96 s (6 atoms, 500 k-points, 7 steps) to 7.2 min (24 atoms, 320 k-points, 6 steps) on 16 vCPUs, summing to 23 min.", "r²SCAN+U single point with band energies, 6 runs (6 atoms, 1,280 k-points, spin-polarised): from 59 s (bands at 830 k-points) to 76 s (bands at 727 k-points) on 16 vCPUs (AMD EPYC), summing to 6.7 min.", "r²SCAN+U single point with density of states (6 atoms, 240 k-points, 1,920-point k-mesh for the density of states, spin-polarised): 26 s on 16 vCPUs (AMD EPYC).", "r²SCAN+U+SOC single point with density of states (6 atoms, 240 k-points, 1,920-point k-mesh for the density of states): 99 s on 16 vCPUs (AMD EPYC).", "r²SCAN+U+SOC single point with band energies (6 atoms, 240 k-points, bands at 21 k-points): 58 s on 16 vCPUs (AMD EPYC).", "Together these used 13 vCPU-hours."]}}